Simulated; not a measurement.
{"formula": "VW4O12", "space_group": "Fmmm", "property": "electric field gradients and quadrupole couplings", "method": {"name": "r²SCAN+U (U = 1 eV on V and 3 eV on W)", "program": "dft", "known_error": "In our tests on 74 crystals, none a known magnet or with a U, 83 quadrupole couplings lay typically 10% from the measured ones, but small ones can be far off, and in four salts with nearly degenerate d orbitals Fe's Mössbauer splittings were mostly 1.6 to 3 times too large."}, "notes": ["The gradients are for atoms at rest. Vzz is the tensor's principal value of largest size. A coupling is the size of eQVzz/h, for the isotope's tabulated quadrupole moment Q (Stone, IAEA, INDC(NDS)-0833, 2021). A site's number counts its element's sites in the structure's order.", "Spin–orbit coupling is left out, which can move the gradients at and beside W. In our tests it moved some heavy elements' by next to nothing, and Bi's in Bi₂Se₃ by over half.", "We haven't compared a gradient at W1 and W2 with measurement, so the known error doesn't cover it.", "The gradients are those of the magnetic state, whose order, uneven filling of the orbitals or slight distortion can give a site a gradient or an asymmetry that the structure's symmetry forbids. Where it makes a site's atoms differ, the largest is given. An NQR line leaves out the hyperfine field of that order, which would split it.", "The remaining notes are on the crystal's structure and ground state.", "The magnetic orders were compared without spin–orbit coupling, which is strong on W, and can change which is lowest.", "r²SCAN+U can choose the wrong magnetic order, or give one to a crystal that really has none.", "With a U, an order of the d orbitals can distort a crystal far more than it really does."], "caution": "Some of these results are doubtful; see the notes after them.", "structure": {"cell": {"a": 7.252, "b": 10.361, "c": 11.047}, "sites": [["V", "4a", 0, 0, 0], ["W", "8d", 0.25, 0, 0.25], ["W", "8e", 0.25, 0.25, 0], ["O", "8h", 0, 0.3063, 0], ["O", "8i", 0, 0, 0.2993], ["O", "32p", 0.1804, 0.1213, 0.1158]], "relaxed_in": "r²SCAN+U (U = 1 eV on V and 3 eV on W)", "starting_structure": "a calculated one from the Alexandria database"}, "values": {"sites": {"V": {"Vzz_1e21_V_per_m2": 2.56, "asymmetry": 0.56, "Vzz_axis": "along b", "isotope": "51V", "quadrupole_coupling_size_MHz": 3.22, "highest_NQR_line_MHz": 0.668}, "W1": {"Vzz_1e21_V_per_m2": -20.3, "asymmetry": 0.89}, "W2": {"Vzz_1e21_V_per_m2": 13.0, "asymmetry": 0.44}, "O1": {"Vzz_1e21_V_per_m2": 2.57, "asymmetry": 0.24, "isotope": "17O", "quadrupole_coupling_size_MHz": 1.59, "highest_NQR_line_MHz": 0.472}, "O2": {"Vzz_1e21_V_per_m2": -1.34, "asymmetry": 0.03, "isotope": "17O", "quadrupole_coupling_size_MHz": 0.83, "highest_NQR_line_MHz": 0.249}, "O3": {"Vzz_1e21_V_per_m2": -4.23, "asymmetry": 0.49, "isotope": "17O", "quadrupole_coupling_size_MHz": 2.62, "highest_NQR_line_MHz": 0.752}}}, "ground_state": {"method": "r²SCAN+U", "program": "dft", "energy_above_hull_meV_per_atom": 98, "magnetic_order": "antiferromagnetic", "kind_of_order_is_decided_in_this_method": false}, "notes_on_the_results": {"notes": ["By Löwdin's projections, V's d orbitals hold 3.24 electrons, and dxy + dx²−y² − (dxz + dyz)/2 − dz² is +0.13, with z along the axis of Vzz. These counts move charge from anions to cations, so they compare only between sites with like neighbours, and to about 0.03 electron. A positive imbalance makes Vzz more positive, but uneven p orbitals, which aren't counted, often outweigh it.", "At W1, W2, O1, O2 and O3, a coarser mesh of k-points may change the gradient by up to a quarter, or by 0.04 × 10²¹ V/m² where it is small.", "Where the asymmetry is near 1, Vzz's sign and axis say little.", "The remaining notes are on the crystal's structure and ground state.", "The crystal's relaxation began in space group I4/mmm with 17 atoms in the primitive cell, and didn't keep that symmetry.", "The magnetic order is undecided, since the lowest states are too close to rank with confidence.", "The electrons with a U may settle in several states, and this is the lowest that a search found in this cell.", "The crystal comes out as a metal with its U, which suits insulators: a U favours moments, and an order of charges or orbitals that would open a gap can be missed."]}, "run_times": {"this_property": ["r²SCAN+U single point with electric field gradients, 2 runs (34 atoms, spin-polarised): 31 s (144 k-points) and 35 s (256 k-points) on 16 vCPUs (AMD EPYC).", "r²SCAN+U single point (34 atoms, 240 k-points, spin-polarised): 66 s on 16 vCPUs (AMD EPYC).", "Together these used 35 vCPU-minutes."]}}